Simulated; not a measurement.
{"series": "Adatoms on Pt(111) with a quarter monolayer of C", "what_changes": "the adatom", "about": "These values are gathered from the members' own records, and the series may have further members that aren't given here. A pair of members is compared in the methods that have both. The methods disagree on it if two put it in opposite orders, each by more than any stated margin, and it's otherwise too close to tell if one is within that margin. Signs are counted likewise. A percentage is null where the mean size is within the margin. Agreement between methods doesn't show that they're right.", "quantities": [{"quantity": "barrier for hopping, in the easiest direction, in eV", "methods_and_checks": ["Plane-wave PAW in the DFT code. Sites and paths were searched on a learned potential that was corrected to each member's first method, and were converged in every semilocal one, while any hybrid's values are single points. A barrier for hopping is the highest saddle on the lowest route that was found from the adatom's lowest site to a copy of it, less that site's energy. On flat faces, mostly of metals, r²SCAN+rVV10's barriers have a median error of 26% against 87 measurements, which misses our mark of 20%. No strained, capped, alloyed or partly covered metal was among them."], "members": [{"member": "Co", "note": "Its own record lists a doubt.", "r²SCAN+rVV10": 0.56, "PBEsol": 0.852, "RPBE": 0.646}, {"member": "Cu", "note": "Its own record lists a doubt.", "r²SCAN+rVV10": 0.498, "PBEsol": 0.578, "RPBE": 0.368}, {"member": "Ru", "note": "Its own record lists a doubt.", "r²SCAN+rVV10": 1.207, "PBEsol": 1.613, "RPBE": 1.108}, {"member": "W", "note": "Its own record lists a doubt.", "r²SCAN+rVV10": 1.339, "PBEsol": 1.594, "RPBE": 1.347}], "agreement": {"margin": 0.02, "all methods": {"on_each_member's_sign": {"agree": 4, "disagree": 0}, "on_each_pair's_order": {"agree": 5, "disagree": 0, "too_close_to_tell": 1}}, "PBEsol against r²SCAN+rVV10": {"on_each_member's_sign": {"agree": 4, "disagree": 0}, "on_each_pair's_order": {"agree": 5, "disagree": 0, "too_close_to_tell": 1}, "mean_difference": 0.258, "mean_absolute_difference_as_percent_of_the_mean_size": 28.7, "mean_absolute_difference_in_changes_between_members_as_percent_of_their_mean_size": 32.0}, "RPBE against r²SCAN+rVV10": {"on_each_member's_sign": {"agree": 4, "disagree": 0}, "on_each_pair's_order": {"agree": 6, "disagree": 0}, "mean_difference": -0.0338, "mean_absolute_difference_as_percent_of_the_mean_size": 9.0, "mean_absolute_difference_in_changes_between_members_as_percent_of_their_mean_size": 23.8}}}, {"quantity": "adsorption energy, in eV", "methods_and_checks": ["Plane-wave PAW in the DFT code. Sites and paths were searched on a learned potential that was corrected to each member's first method, and were converged in every semilocal one, while any hybrid's values are single points. An adsorption energy is from the clean slab and the free atom, and is negative where the atom binds. Against 26 measured adsorption energies of metal atoms, nearly all on metals, r²SCAN+rVV10's median error is 26% (0.53 eV; always guessing the measured median gives 15%), and it binds too strongly in 21. That misses our mark of 10%."], "members": [{"member": "Co", "note": "Its own record lists a doubt.", "r²SCAN+rVV10": -4.061, "PBEsol": -4.587, "RPBE": -3.356}, {"member": "Cu", "note": "Its own record lists a doubt.", "r²SCAN+rVV10": -3.548, "PBEsol": -3.484, "RPBE": -2.561}, {"member": "Mo", "note": "Its own record lists a doubt, and the adatom is only metastable on the surface.", "r²SCAN+rVV10": -4.701, "PBEsol": -5.765, "RPBE": -4.386}, {"member": "Ru", "note": "Its own record lists a doubt.", "r²SCAN+rVV10": -5.385, "PBEsol": -6.458, "RPBE": -4.777}, {"member": "W", "note": "Its own record lists a doubt.", "r²SCAN+rVV10": -6.209, "PBEsol": -7.072, "RPBE": -5.669}], "agreement": {"margin": 0.02, "all methods": {"on_each_member's_sign": {"agree": 5, "disagree": 0}, "on_each_pair's_order": {"agree": 10, "disagree": 0}}, "PBEsol against r²SCAN+rVV10": {"on_each_member's_sign": {"agree": 5, "disagree": 0}, "on_each_pair's_order": {"agree": 10, "disagree": 0}, "mean_difference": -0.692, "mean_absolute_difference_as_percent_of_the_mean_size": 15.0, "mean_absolute_difference_in_changes_between_members_as_percent_of_their_mean_size": 42.3}, "RPBE against r²SCAN+rVV10": {"on_each_member's_sign": {"agree": 5, "disagree": 0}, "on_each_pair's_order": {"agree": 10, "disagree": 0}, "mean_difference": 0.631, "mean_absolute_difference_as_percent_of_the_mean_size": 13.2, "mean_absolute_difference_in_changes_between_members_as_percent_of_their_mean_size": 22.7}}}]}